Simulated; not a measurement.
{"material": "amorphous Nb₅₃Si₂₄Ti₂₃ oxide", "family": "optical oxide films and glasses", "design": {"base": "Nb", "second": "Ti", "second_percent": 23, "third": "Si", "third_percent": 24, "fourth": null, "fourth_percent": 0}, "nominal_atomic_percent": {"Nb": 16.23, "O": 69.37, "Si": 7.35, "Ti": 7.04}, "method": "One cell of this glass, which learned potentials quenched from the melt and DFT then relaxed. One cell's values scatter about the glass's. Springs kept the hot anions from pairing. So fast a quench leaves more disorder than a real glass has, and the composition may really crystallise or unmix. VASP then calculated the cells in r²SCAN+rVV10 at one k-point, without spin. A cell counts as relaxed if no force is over 0.15 eV/Å. A learned potential proposes how the ions follow a strain or a field, and directions in which it slides are pinned. That can leave one cell's modulus a fifth too high. The moduli are Voigt's averages, an upper bound. Neighbours are counted within 1.32 times the cation's usual distance to its three nearest anions, and their means are over the cations. The mean bond length averages each kind of bond's median. The formation energy is from the elements' crystals and molecules, whose runs had their own cutoff and k-meshes, with no correction. The electrons' responses are plain r²SCAN's. The spectrum is of independent electrons on a finer mesh, with the empty bands raised by HSE06's shift. Tauc's line is fitted where α is 30,000 to 200,000 per cm, and no gap is given where it ends well below the cells' lowest transitions. The index is at 633 nm, from ε∞ in a finite field, with that spectrum's dispersion.", "check_against_measurements": {"summary": "Against measurements on dense films and bulk glasses of oxides and oxynitrides, this method's mean error, and its root-mean-square error in a change, were: density 1% low and 5% (45 cases); Young's modulus 18% low and 21% (29 cases); index 1% high and 3% (34 cases); dielectric constant κ 3% low and 37% (76 cases); Tauc gap 13% low and 23% (31 cases, and 1 with no value). Over amorphous materials of all sorts, they were 1% high and 2% for 50 bond lengths, and 1% high and 13% for 53 coordination numbers. No formation energy or thermal conductivity was compared.", "properties": {"density": {"bar": "met", "least_change_taken_as_resolved": "12%"}, "Young's modulus": {"bar": "missed, with an error in a change of 21% (23% among films), against a bar of 11% and 64% for predicting no change", "least_change_taken_as_resolved": "26%"}, "refractive index": {"bar": "missed, with an error in a change of 4.1% among films, against a bar of 3.5% and 19% for predicting no change", "least_change_taken_as_resolved": "7%"}, "dielectric constant κ": {"bar": "missed, with an error in a change of 37% (45% among films), against a bar of 15% and 90% for predicting no change", "least_change_taken_as_resolved": "57%"}, "Tauc gap": {"bar": "missed, with an error in a change of 23%, against a bar of 9% and 39% for predicting no change", "least_change_taken_as_resolved": "26%"}, "mean bond length": {"bar": "missed, with an error in a change of 2.7% among films, against a bar of 2% and 22% for predicting no change", "least_change_taken_as_resolved": "4%"}, "mean coordination number": {"bar": "missed, with an error in a change of 13% (15% among films), against a bar of 10% and 69% for predicting no change", "least_change_taken_as_resolved": "17%"}}}, "atoms_in_the_cell": {"Nb": 16, "O": 68, "Si": 7, "Ti": 7}, "density_g_per_cm3": 3.84, "youngs_modulus_gpa": 82.651, "mean_coordination": 5.133, "mean_bond_length_angstrom": 1.88, "formation_energy_ev_per_atom": -2.95, "bulk_modulus_gpa": 56.974, "shear_modulus_gpa": 32.844, "failures": [], "structure_from_the_learned_potential": {"cubic_cell_side_angstrom": 11.009, "positions_angstrom": {"Nb": [[7.778, 1.834, 6.252], [0.111, 0.237, 5.436], [4.987, 10.936, 7.088], [2.6, 5.298, 2.234], [5.742, 3.489, 0.865], [5.843, 9.444, 1.989], [10.482, 8.652, 3.031], [1.488, 1.156, 10.348], [9.003, 2.478, 9.821], [2.455, 8.355, 1.646], [4.295, 7.633, 6.779], [4.992, 1.48, 3.904], [3.972, 9.716, 9.723], [4.775, 4.494, 6.243], [0.828, 8.087, 6.397], [0.517, 6.432, 10.933]], "O": [[6.961, 6.948, 10.346], [7.277, 2.114, 0.139], [7.207, 10.629, 1.324], [0.583, 10.633, 10.018], [4.096, 4.396, 1.686], [4.312, 0.747, 5.564], [8.626, 1.555, 2.422], [9.207, 1.115, 5.306], [8.446, 5.809, 6.633], [7.791, 8.003, 5.281], [2.735, 8.809, 10.865], [8.036, 4.067, 9.571], [9.833, 4.058, 2.941], [0.484, 8.002, 4.493], [5.46, 9.064, 0.118], [3.257, 1.442, 2.967], [5.188, 9.144, 6.244], [8.494, 1.964, 8.078], [5.583, 6.246, 6.288], [1.926, 3.727, 6.457], [8.466, 9.313, 9.86], [4.251, 7.844, 8.589], [9.048, 7.417, 3.1], [3.251, 5.811, 5.955], [0.879, 4.674, 1.347], [9.863, 7.722, 7.016], [5.745, 10.059, 8.91], [3.376, 10.299, 8.018], [9.187, 0.678, 10.876], [1.744, 0.01, 4.638], [0.666, 7.496, 1.926], [6.669, 1.929, 4.712], [2.663, 8.327, 6.086], [6.53, 7.932, 2.923], [1.248, 1.504, 1.093], [6.871, 0.298, 6.759], [7.276, 7.981, 7.825], [10.478, 4.127, 7.631], [1.072, 7.236, 8.043], [3.219, 6.926, 2.836], [2.373, 6.466, 0.534], [5.631, 10.824, 3.333], [4.294, 4.058, 7.991], [9.743, 5.79, 0.778], [1.924, 4.757, 3.945], [7.403, 5.622, 4.226], [0.376, 1.575, 6.748], [1.41, 9.901, 2.267], [4.876, 1.574, 8.134], [0.727, 5.291, 9.533], [2.445, 2.456, 8.984], [8.839, 3.525, 5.22], [10.974, 8.103, 10.431], [5.766, 2.375, 2.3], [3.299, 0.345, 10.439], [4.491, 3.43, 4.809], [0.553, 5.949, 6.005], [4.689, 3.058, 10.343], [6.722, 3.876, 6.374], [3.985, 9.298, 2.256], [10.134, 10.166, 4.065], [7.0, 4.777, 0.92], [10.997, 2.181, 9.427], [9.373, 6.292, 9.243], [0.189, 1.708, 3.684], [9.806, 3.268, 0.418], [9.84, 9.54, 1.382], [0.259, 9.888, 6.699]], "Si": [[8.046, 0.952, 1.032], [7.65, 7.211, 3.878], [8.305, 7.453, 6.72], [10.286, 4.365, 1.453], [4.068, 2.722, 8.895], [1.818, 5.063, 5.553], [7.861, 4.769, 5.554]], "Ti": [[9.526, 2.425, 3.709], [6.903, 8.594, 9.498], [10.641, 5.951, 7.963], [0.815, 2.977, 7.755], [8.183, 5.669, 10.49], [10.032, 9.734, 10.666], [1.656, 0.701, 2.874]]}}, "structure_relaxed_by_dft": {"cubic_cell_side_angstrom": 11.033, "positions_angstrom": {"Nb": [[7.799, 1.844, 6.274], [0.109, 0.244, 5.462], [5.001, 10.956, 7.122], [2.608, 5.299, 2.234], [5.759, 3.498, 0.87], [5.853, 9.478, 1.996], [10.509, 8.689, 3.029], [1.497, 1.157, 10.379], [9.034, 2.479, 9.849], [2.462, 8.367, 1.658], [4.303, 7.651, 6.808], [4.997, 1.515, 3.921], [3.984, 9.738, 9.759], [4.772, 4.506, 6.249], [0.819, 8.094, 6.383], [0.513, 6.452, 10.971]], "O": [[6.986, 6.974, 10.379], [7.3, 2.125, 0.143], [7.225, 10.644, 1.306], [0.593, 10.654, 10.031], [4.117, 4.407, 1.682], [4.351, 0.723, 5.567], [8.667, 1.535, 2.416], [9.246, 1.128, 5.334], [8.45, 5.813, 6.645], [7.803, 8.017, 5.301], [2.747, 8.828, 10.898], [8.068, 4.079, 9.596], [9.839, 4.054, 2.943], [0.478, 8.005, 4.489], [5.466, 9.095, 0.108], [3.256, 1.438, 2.982], [5.204, 9.16, 6.28], [8.526, 1.984, 8.095], [5.584, 6.258, 6.319], [1.937, 3.739, 6.471], [8.483, 9.341, 9.88], [4.264, 7.862, 8.62], [9.061, 7.467, 3.105], [3.26, 5.82, 5.942], [0.874, 4.698, 1.361], [9.878, 7.728, 7.033], [5.757, 10.083, 8.925], [3.385, 10.327, 8.046], [9.213, 0.68, 10.891], [1.747, 0.01, 4.66], [0.658, 7.526, 1.917], [6.694, 1.898, 4.728], [2.654, 8.339, 6.119], [6.531, 7.96, 2.935], [1.244, 1.488, 1.101], [6.891, 0.315, 6.794], [7.292, 7.98, 7.855], [10.519, 4.145, 7.668], [1.07, 7.219, 8.036], [3.201, 6.937, 2.859], [2.38, 6.484, 0.557], [5.624, 10.874, 3.294], [4.306, 4.082, 8.006], [9.756, 5.803, 0.785], [1.93, 4.755, 3.946], [7.412, 5.648, 4.232], [0.398, 1.581, 6.778], [1.41, 9.907, 2.297], [4.862, 1.583, 8.145], [0.742, 5.311, 9.578], [2.452, 2.487, 9.028], [8.853, 3.532, 5.225], [10.995, 8.122, 10.442], [5.791, 2.404, 2.321], [3.307, 0.352, 10.461], [4.509, 3.415, 4.811], [0.551, 5.959, 5.997], [4.721, 3.059, 10.365], [6.719, 3.885, 6.356], [3.994, 9.315, 2.247], [10.174, 10.206, 4.06], [7.017, 4.789, 0.913], [11.031, 2.186, 9.451], [9.402, 6.299, 9.272], [0.194, 1.718, 3.697], [9.837, 3.282, 0.411], [9.874, 9.572, 1.372], [0.227, 9.899, 6.7]], "Si": [[8.065, 0.947, 1.024], [7.661, 7.242, 3.884], [8.315, 7.46, 6.739], [10.304, 4.378, 1.459], [4.08, 2.745, 8.919], [1.82, 5.07, 5.552], [7.872, 4.778, 5.551]], "Ti": [[9.549, 2.413, 3.713], [6.92, 8.617, 9.524], [10.664, 5.979, 7.986], [0.827, 2.989, 7.783], [8.198, 5.678, 10.519], [10.069, 9.754, 10.678], [1.659, 0.688, 2.895]]}}, "run_times": ["melt and quench on the learned potential PET-MAD-S 1.6 (with VASP's single points, to correct its pressure), 6 runs (98 to 101 atoms): 3,197 to 6,183 s each on 4 vCPUs (AMD EPYC, Intel Xeon).", "r²SCAN+rVV10 relaxation in VASP, 6 runs (98 to 101 atoms): 350 to 4,234 s each on 16 vCPUs (AMD EPYC, Intel Xeon).", "r²SCAN response to a field in VASP, 4 runs (98 to 101 atoms): 1,485 to 3,990 s each on 16 vCPUs (AMD EPYC, Intel Xeon).", "r²SCAN+rVV10 force constants in VASP, 4 runs (98 to 101 atoms): 607 to 832 s each on 16 vCPUs (AMD EPYC, Intel Xeon).", "r²SCAN+rVV10 elastic constants in VASP, 6 runs (98 to 101 atoms): 972 to 1,592 s each on 16 vCPUs (AMD EPYC, Intel Xeon).", "HSE06 levels in VASP, 4 runs (98 to 101 atoms): 172 to 304 s each on 16 vCPUs (AMD EPYC, Intel Xeon).", "r²SCAN optical spectrum in VASP, 4 runs (98 to 101 atoms): 539 to 1,263 s each on 16 vCPUs (AMD EPYC, Intel Xeon).", "r²SCAN response to a field in VASP (again, by damped steps, as the Born charges had missed their sum rule) (98 atoms): 5,370 s on 16 vCPUs (AMD EPYC)."]}